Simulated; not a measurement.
{"formula": "BaPtSn", "space_group": "C2/m", "property": "Mössbauer parameters", "of": {"nucleus": "119Sn"}, "method": {"name": "r²SCAN", "program": "dft", "known_error": "In our tests its isomer shifts missed 27 measured ones by 0.12 mm/s on average, and its splittings were typically a quarter off, and too large for tin(II)."}, "notes": ["The parameters are for atoms at rest. Velocities are for the γ ray of 23.87 keV. The splitting has the sign of eQVzz, for the excited level's tabulated quadrupole moment Q of −132 mb (Stone, IAEA, INDC(NDS)-0833, 2021).", "The isomer shift is against CaSnO₃ or SnO₂, from the density at the nucleus by a straight line that is fitted to the measured shifts of 27 sites. How well it ranks similar crystals hasn't been tested.", "Spin–orbit coupling is left out, which can move the gradients at and beside Pt and Sn. In our tests it moved some heavy elements' by next to nothing, and Bi's in Bi₂Se₃ by over half.", "Where the asymmetry is near 1, the signs and Vzz's axis say little."], "values": {"sites": {"Sn": {"isomer_shift_mm_per_s": 1.94, "quadrupole_splitting_mm_per_s": -1.3, "Vzz_1e21_V_per_m2": 14.2, "asymmetry": 0.81, "Vzz_axis": "at 78° to its shortest bond (to Pt)"}}}, "structure": {"cell": {"a": 12.523, "b": 4.692, "c": 6.08, "beta": 99.7}, "sites": [["Ba", "4i", 0.1182, 0, 0.3278], ["Pt", "4i", 0.2044, 0, 0.8747], ["Sn", "4i", 0.3978, 0, 0.1662]], "relaxed_in": "r²SCAN", "starting_structure": "a calculated one from the Alexandria database"}, "ground_state": {"method": "r²SCAN", "program": "dft", "energy_above_hull_meV_per_atom": 62, "magnetic_order": "none"}, "notes_on_the_results": {"notes": ["By Löwdin's projections, Sn's valence shell holds 1.44 s and 2.82 p electrons, of which the p orbital along the axis of Vzz holds 0.88 electrons, and the two across it 0.97 each on average. These counts move charge from anions to cations, so they compare only between sites with like neighbours, and to about 0.03 electron. In our tests an imbalance of under 0.2 electron followed the gradient poorly. In a few test crystals an s electron was worth about +3.6 mm/s of shift, and a p electron −0.4.", "The remaining notes are on the crystal's structure and ground state.", "The crystal lies 62 meV per atom above another structure of this formula, one built by analogy with a form of BaPtGe, in space group P2_13."]}, "run_times": {"this_property": ["r²SCAN single point with electric field gradients, 2 runs (6 atoms): 23 s (1,200 k-points) and 28 s (2,400 k-points) on 16 vCPUs.", "r²SCAN single point (6 atoms, 576 k-points): 46 s on 4 vCPUs (Intel Xeon).", "Together these used 17 vCPU-minutes."]}}